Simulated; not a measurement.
{"formula": "ZrV", "space_group": "P4/nmm", "property": "orbital make-up of the electronic states", "method": {"name": "r²SCAN, with Löwdin's projections of the states", "program": "our DFT code", "known_error": "In our tests on 61 crystals, our DFT code and VASP agreed within 0.05 eV on a centre and 1 point on a share nine times in ten, but another choice of orbitals often changes a share by 10 to 60% of itself, and typically moves a centre by 0.1 eV, or by 0.3 for an early metal's d and 0.7 for a metal's p."}, "notes": ["Our DFT code projects the states on free atoms' orbitals, made orthogonal by Löwdin's method, and our own script averages over energy, so counts and shares are approximate.", "A shell's centre is the mean energy of the middle 80% of its filled states, over all its element's atoms, and its marks are the means around their 10% and 90% points. Its count includes its share of the bonds, so a formally empty shell has one too.", "Energies are from the Fermi level, and states are counted down to −17 eV. A shell may have gaps between its marks, so its centre is a mean and needn't be a level. Weight in a distant band can pull a mark far out, and the centre too.", "Densities of states are of both spins, and are converged to about 5%, except beside narrow peaks and in dips. Those at the Fermi level are averaged over about 0.1 eV, so beside a steep edge they take in its tail.", "The rest of the states lies in shells that aren't named, such as most elements' outer s, or in no orbital, as between the atoms. Most metals' empty p shells aren't projected on, so their neighbours' counts and shares take in part of that weight.", "The remaining notes are on the crystal's structure and ground state.", "r²SCAN can give a metal moments that are too large, or that the real one lacks, and can choose the wrong order.", "r²SCAN's large moments on V made several metals' volumes over 5% too large in our tests."], "values": {"filled_shells": {"Zr 4d": {"electrons_per_atom": 3.1, "centre_eV": -1.45, "lower_mark_eV": -2.8, "upper_mark_eV": -0.3}, "V 3d": {"electrons_per_atom": 3.9, "centre_eV": -1.35, "lower_mark_eV": -2.5, "upper_mark_eV": -0.4}}, "states_at_the_fermi_level_per_eV_per_atom": 0.93, "mean_states_per_eV_per_atom_in_ranges_from_the_fermi_level": {"−1.5 to 0 eV": 1.5, "−0.3 to 0 eV": 1.14, "0 to 0.3 eV": 0.65, "0 to 1.5 eV": 0.93}, "shares_at_the_fermi_level_percent": {"Zr 4d": 51, "V 3d": 31, "the rest": 18}, "states_at_the_fermi_level_per_eV_per_atom_of_its_element": {"Zr 4d": 0.94, "V 3d": 0.58}}, "structure": {"origin_choice": 2, "cell": {"a": 3.341, "c": 6.873}, "sites": [["Zr", "2c", 0.25, 0.25, 0.1541], ["V", "2c", 0.25, 0.25, 0.5894]], "relaxed_in": "r²SCAN", "starting_structure": "a calculated one from the Open Quantum Materials Database"}, "ground_state": {"method": "r²SCAN", "program": "our DFT code", "energy_above_hull_meV_per_atom": 70, "magnetic_order": "antiferromagnetic"}, "notes_on_the_results": {"notes": ["Within 1.5 eV of the Fermi level the density of states, per eV and atom and averaged over about 0.1 eV, is highest (2.20) at −1.20 eV. It stays above half of that from −1.43 to −0.18 eV. Within 1.5 eV of the Fermi level it is lowest (0.52) at +0.25 eV."]}, "run_times": {"this_property": ["Our DFT code, r²SCAN single point with density of states (4 atoms, 605 k-points, 4,000-point k-mesh for the density of states, spin-polarised): 1.8 min on 4 vCPUs (AMD EPYC)."]}}